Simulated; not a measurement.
{"formula": "Ba2BiUSe6", "space_group": "P2_1/c", "property": "Bader charges", "method": {"name": "r²SCAN+rVV10, with Bader's analysis of the density", "program": "our DFT code", "known_error": "In our tests on over 100 crystals, our DFT code's and VASP's mean charges of an element differed by 0.01 e in the median, and by about 0.3 e at most, in perchlorates, where our DFT code's match a calculation with all the electrons."}, "notes": ["A Bader charge is not an oxidation state: in a salt it's usually smaller, and in an alloy it also counts how the atoms share the space.", "Our own script averages the atoms' charges, and gives any maximum of the density on a bond between two like atoms of a non-metal or metalloid to those atoms.", "The values leave out spin–orbit coupling.", "The remaining notes are on the crystal's structure and ground state.", "A partly filled 5f shell has several states in r²SCAN, and a calculation can end in one that is up to 0.1 eV per atom above the lowest, with another gap and another ranking of the magnetic orders.", "The ground state's moments on uranium are the spins alone, without the orbital moments that spin–orbit coupling brings. The real moments on uranium, and their order, may be quite different, or they may vanish.", "r²SCAN puts the filled 5f levels of uranium too high and the empty ones too low, so the real gap may be much wider than r²SCAN's.", "With spin–orbit coupling a gap in r²SCAN+rVV10 is usually too narrow, so it needn't be nearer the real one than the gap without.", "r²SCAN+rVV10 can choose the wrong magnetic order, or give one to a crystal that really has none."], "caution": "The crystal's structure or ground state is in some doubt; see the notes after the results.", "values": {"mean_charges_e": {"Ba": 1.49, "Bi": 1.22, "U": 1.97, "Se": -1.03}, "mean_basin_volumes_Å3": {"Ba": 27.9, "Bi": 22.9, "U": 19.6, "Se": 35.6}}, "structure": {"cell": {"a": 7.348, "b": 7.891, "c": 12.972, "beta": 124.03}, "sites": [["Ba", "4e", 0.2202, 0.0844, 0.7492], ["Bi", "2a", 0, 0, 0], ["U", "2d", 0.5, 0, 0.5], ["Se", "4e", 0.1454, 0.185, 0.4521], ["Se", "4e", 0.2713, 0.7006, 0.4489], ["Se", "4e", 0.3581, 0.0198, 0.2567]], "relaxed_in": "r²SCAN+rVV10", "starting_structure": "a calculated one from the Alexandria database"}, "ground_state": {"method": "r²SCAN+rVV10", "program": "our DFT code", "energy_above_hull_meV_per_atom": 6, "magnetic_order": "antiferromagnetic"}, "notes_on_the_results": {"notes": ["The remaining notes are on the crystal's structure and ground state.", "The ground state's band edges weren't searched for again with spin–orbit coupling, so its gap with that may be too wide."]}, "run_times": {"this_property": ["Our DFT code, r²SCAN+rVV10 single point with Bader charges (40 atoms, 32 k-points, spin-polarised): 4.9 min on 16 vCPUs (Intel Xeon)."]}}